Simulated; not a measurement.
{"formula": "SnGeO3", "space_group": "R-3", "property": "infrared spectrum", "method": {"name": "r²SCAN+rVV10, from the harmonic vibrations at Γ and the Born charges, with the response to a field in r²SCAN", "program": "dft", "known_error": "In our tests of r²SCAN on 200 measured infrared and Raman lines of 41 crystals, half of the frequencies were within 1.6% and nine in ten within 7%, soft ones worst, but no intensity was compared with a measurement."}, "notes": ["By symmetry, the optical modes are 5Ag + 5Eg, seen in Raman spectra alone; and 4Au + 4Eu, seen in infrared spectra alone.", "Only a few kinds of bond are examined in naming a mode's motion, so it may also stretch others.", "The lines are at their harmonic, transverse frequencies. Stability away from Γ wasn't calculated. Intensities are areas, averaged over directions and for a mole of the formula as it's written. A relative one has the largest as 100, and is null where symmetry forbids the line. Brackets give the direction of the field that is absorbed. Only the main shares of the kinetic energy are given.", "The values leave out spin–orbit coupling.", "The remaining notes are on the crystal's structure and ground state.", "The gap in r²SCAN+rVV10 is typically 20 to 30% too narrow, by our tests."], "caution": "The crystal's structure or ground state is in some doubt; see the notes after the results.", "values": {"infrared_active_lines": 8, "strongest_line_cm-1": 498, "its_intensity_km_per_mol": 2265, "total_intensity_km_per_mol": 4193, "highest_polar_longitudinal_frequency_cm-1": 730, "lines": [{"frequency_cm-1": 119, "symmetry": "Eg", "relative_intensity": null, "raman_active": true, "kinetic_energy": "Sn 98%"}, {"frequency_cm-1": 179, "symmetry": "Eu (⊥ c)", "relative_intensity": 4, "raman_active": false, "kinetic_energy": "Sn 49%, Ge 33%, O 18%"}, {"frequency_cm-1": 180, "symmetry": "Ag", "relative_intensity": null, "raman_active": true, "kinetic_energy": "Sn 98%"}, {"frequency_cm-1": 189, "symmetry": "Au (∥ c)", "relative_intensity": 5, "raman_active": false, "kinetic_energy": "Sn 44%, O 37%, Ge 19%"}, {"frequency_cm-1": 190, "symmetry": "Ag", "relative_intensity": null, "raman_active": true, "kinetic_energy": "Ge 96%"}, {"frequency_cm-1": 249, "symmetry": "Eg", "relative_intensity": null, "raman_active": true, "kinetic_energy": "O 92%"}, {"frequency_cm-1": 334, "symmetry": "Eu (⊥ c)", "relative_intensity": 22, "raman_active": false, "kinetic_energy": "O 78%, Ge 21%"}, {"frequency_cm-1": 369, "symmetry": "Eg", "relative_intensity": null, "raman_active": true, "kinetic_energy": "Ge 90%"}, {"frequency_cm-1": 385, "symmetry": "Au (∥ c)", "relative_intensity": 0, "raman_active": false, "kinetic_energy": "O 72%, Ge 22%"}, {"frequency_cm-1": 397, "symmetry": "Ag", "relative_intensity": null, "raman_active": true, "kinetic_energy": "O 100%"}, {"frequency_cm-1": 486, "symmetry": "Eg", "relative_intensity": null, "raman_active": true, "kinetic_energy": "O 99%", "motion": "stretches Ge–O"}, {"frequency_cm-1": 498, "symmetry": "Eu (⊥ c)", "relative_intensity": 100, "raman_active": false, "kinetic_energy": "O 87%", "motion": "stretches Ge–O"}, {"frequency_cm-1": 556, "symmetry": "Eu (⊥ c)", "relative_intensity": 3, "raman_active": false, "kinetic_energy": "O 96%", "motion": "stretches Ge–O"}, {"frequency_cm-1": 583, "symmetry": "Au (∥ c)", "relative_intensity": 51, "raman_active": false, "kinetic_energy": "O 71%, Ge 29%", "motion": "stretches Ge–O"}, {"frequency_cm-1": 601, "symmetry": "Ag", "relative_intensity": null, "raman_active": true, "kinetic_energy": "O 96%", "motion": "stretches Ge–O"}, {"frequency_cm-1": 662, "symmetry": "Au (∥ c)", "relative_intensity": 0, "raman_active": false, "kinetic_energy": "O 100%", "motion": "stretches Ge–O"}, {"frequency_cm-1": 695, "symmetry": "Eg", "relative_intensity": null, "raman_active": true, "kinetic_energy": "O 98%", "motion": "stretches Ge–O"}, {"frequency_cm-1": 730, "symmetry": "Ag", "relative_intensity": null, "raman_active": true, "kinetic_energy": "O 98%", "motion": "stretches Ge–O"}]}, "structure": {"cell": {"a": 4.924, "c": 20.861}, "sites": [["Sn", "6c", 0, 0, 0.1055], ["Ge", "6c", 0, 0, 0.3332], ["O", "18f", 0.0005, 0.3638, 0.0499]], "relaxed_in": "r²SCAN+rVV10", "starting_structure": "a calculated one from the Open Quantum Materials Database"}, "ground_state": {"method": "r²SCAN+rVV10", "program": "dft", "energy_above_hull_meV_per_atom": 22, "magnetic_order": "none"}, "notes_on_the_results": {"notes": ["The Born charges, as means over directions and each element's atoms, are 2.75 for Sn, 4.05 for Ge and −2.27 for O. A line's dipole needn't follow from the mean Born charges, since their principal values run from −3.57 to −1.26 for O.", "The remaining notes are on the crystal's structure and ground state.", "Only estimates put some other structures of this formula higher, so one may still be lower. They rest partly on a stored DFT result in the DFT code's r²SCAN, shifted by a fit to the scale of the DFT code's r²SCAN+rVV10, and partly on structures that a learned potential relaxed, and DFT didn't."]}, "run_times": {"this_property": ["r²SCAN+rVV10 finite-difference Γ-point phonons with their ground state (10 atoms, 81 k-points): 31 s on 16 vCPUs (AMD EPYC).", "r²SCAN DFPT permittivity and Born charges with their ground state (10 atoms, 81 k-points, further k-points of its own for the field's response): 12 s on 16 vCPUs (AMD EPYC).", "Together these used 11 vCPU-minutes."]}}